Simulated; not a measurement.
{"formula": "Zr2Ti3Si4", "space_group": "P2_1/c", "property": "plasma frequency and Fermi velocity", "method": {"name": "r²SCAN", "program": "The DFT code and BoltzTraP2 26.3.1", "known_error": "In our tests on 28 metals, its plasma frequencies missed the measured ones by 13% in the median and were mostly too high, most of all in the magnets Fe and FeSn, at 1.7 and 2.6 times the measured."}, "notes": ["BoltzTraP2 interpolated the bands from 536 irreducible k-points. The sums over the Fermi surface are at 300 K, without spin–orbit coupling. The plasma frequency is Drude's, unscreened. All electrons are taken to have one mean free path λ, which isn't calculated. Correlations that make electrons heavier are left out."], "structure": {"cell": {"a": 6.823, "b": 6.817, "c": 6.637, "beta": 109}, "sites": [["Zr", "4e", 0.3081, 0.1722, 0.4346], ["Ti", "2a", 0, 0, 0], ["Ti", "4e", 0.2483, 0.677, 0.2539], ["Si", "4e", 0.0065, 0.1252, 0.6302], ["Si", "4e", 0.4214, 0.5359, 0.6402]], "relaxed_in": "r²SCAN", "starting_structure": "a calculated one from the Alexandria database"}, "values": {"plasma_frequency_eV": 2.82, "rms_fermi_velocity_1e5_m_per_s": 2.98, "resistivity_times_mean_free_path_1e-16_ohm_m2": 19.3, "lowest_plasma_frequency_eV": 2.43, "highest_plasma_frequency_eV": 3.22, "resistivity_times_mean_free_path_along_best_axis_1e-16_ohm_m2": 14.8, "resistivity_times_mean_free_path_along_worst_axis_1e-16_ohm_m2": 25.4}, "ground_state": {"method": "r²SCAN", "program": "dft", "energy_above_hull_meV_per_atom": 0, "magnetic_order": "none"}, "notes_on_the_results": {"notes": ["The plasma frequency is 3.22 eV at 10° from a, 2.77 along b and 2.43 at 10° from the normal to the ab plane, with a root mean square of 2.82. On their own k-mesh, these sums have 0.56 states per eV and atom at the Fermi level.", "The resistivity times λ is 14.8 × 10⁻¹⁶ Ω m² at 10° from a, 20.8 along b and 25.4 at 10° from the normal to the ab plane, with a harmonic mean of 19.3."]}, "run_times": {"this_property": ["r²SCAN single point with band energies, 5 runs (18 atoms, 150 k-points): from 16 s (bands at 87 k-points) to 35 s (bands at 536 k-points) on 16 vCPUs (AMD EPYC), summing to 2.2 min.", "BoltzTraP2, band interpolation and Boltzmann transport, 3 runs (18 atoms, 8 bands): from 3 s (87 irreducible k-points) to 3 s (536 irreducible k-points) on 4 vCPUs (AMD EPYC), summing to 9 s.", "Together these used 36 vCPU-minutes."]}}